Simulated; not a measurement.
{"formula": "MnIr2Al8", "space_group": "Immm", "property": "orbital make-up of the electronic states", "method": {"name": "r²SCAN, with Löwdin's projections of the states", "program": "our DFT code", "known_error": "In our tests on 61 crystals, our DFT code and VASP agreed within 0.05 eV on a centre and 1 point on a share nine times in ten, but another choice of orbitals often changes a share by 10 to 60% of itself, and typically moves a centre by 0.1 eV, or by 0.3 for an early metal's d and 0.7 for a metal's p."}, "notes": ["Our DFT code projects the states on free atoms' orbitals, made orthogonal by Löwdin's method, and our own script averages over energy, so counts and shares are approximate.", "A shell's centre is the mean energy of the middle 80% of its filled states, over all its element's atoms, and its marks are the means around their 10% and 90% points. Its count includes its share of the bonds, so a formally empty shell has one too.", "Energies are from the Fermi level, and states are counted down to −12 eV, or −17 for Al 3p. A shell may have gaps between its marks, so its centre is a mean and needn't be a level. Weight in a distant band can pull a mark far out, and the centre too.", "Densities of states are of both spins, and are converged to about 5%, except beside narrow peaks and in dips. Those at the Fermi level are averaged over about 0.1 eV, so beside a steep edge they take in its tail.", "The rest of the states lies in shells that aren't named, such as most elements' outer s, or in no orbital, as between the atoms. Most metals' empty p shells aren't projected on, so their neighbours' counts and shares take in part of that weight.", "These states are calculated without spin–orbit coupling, which would split Ir 5d.", "The remaining notes are on the crystal's structure and ground state.", "r²SCAN can give a metal moments that are too large, or that the real one lacks, and can choose the wrong order."], "structure": {"cell": {"a": 3.983, "b": 7.363, "c": 11.132}, "sites": [["Mn", "2a", 0, 0, 0], ["Ir", "4i", 0, 0, 0.3026], ["Al", "4h", 0, 0.1881, 0.5], ["Al", "4j", 0.5, 0, 0.148], ["Al", "8l", 0, 0.2768, 0.1585]], "relaxed_in": "r²SCAN", "starting_structure": "a calculated one from the Alexandria database"}, "values": {"filled_shells": {"Mn 3d": {"electrons_per_atom": 6.0, "centre_eV": -2.27, "lower_mark_eV": -4.1, "upper_mark_eV": -0.7}, "Ir 5d": {"electrons_per_atom": 8.2, "centre_eV": -3.78, "lower_mark_eV": -5.9, "upper_mark_eV": -1.8}, "Al 3p": {"electrons_per_atom": 2.2, "centre_eV": -4.55, "lower_mark_eV": -8.8, "upper_mark_eV": -1.1}}, "states_at_the_fermi_level_per_eV_per_atom": 0.15, "mean_states_per_eV_per_atom_in_ranges_from_the_fermi_level": {"−1.5 to 0 eV": 0.36, "−0.3 to 0 eV": 0.19, "0 to 0.3 eV": 0.16, "0 to 1.5 eV": 0.31}, "shares_at_the_fermi_level_percent": {"Al 3p": 49, "Ir 5d": 17, "Mn 3d": 17, "the rest": 17}, "states_at_the_fermi_level_per_eV_per_atom_of_its_element": {"Mn 3d": 0.27, "Ir 5d": 0.14, "Al 3p": 0.098}}, "ground_state": {"method": "r²SCAN", "program": "our DFT code", "energy_above_hull_meV_per_atom": 29, "magnetic_order": "antiferromagnetic"}, "notes_on_the_results": {"notes": ["Within 1.5 eV of the Fermi level the density of states, per eV and atom and averaged over about 0.1 eV, is highest (0.49) at −1.35 eV. Within 1.5 eV of the Fermi level it is lowest (0.14) at +0.35 eV."]}, "run_times": {"this_property": ["Our DFT code, r²SCAN single point with density of states (22 atoms, 9×9×9 k-mesh, 17×17×17 k-mesh for the density of states, spin-polarised): 4.5 min on 16 vCPUs (AMD EPYC)."]}}